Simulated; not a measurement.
{"formula": "Mg6ZnCrO8", "space_group": "P4/mmm", "property": "relaxed structure and formation energy", "method": {"name": "r²SCAN+U (U = 1 eV on Cr)", "program": "dft", "known_error": "On oxides and halides with a U in our tests, it missed measured formation enthalpies by 0.03 eV per atom and volumes by 1% on average. Its competing phases and elements may have used any of our builds. Put on one zero, their energies agreed within 0.13 meV per atom in nine of ten, but about one magnetic run in fifty ended in another state."}, "notes": ["A learned potential took the relaxation's first steps, and DFT finished it. No distortion of lower symmetry was looked for, except any that an order of spins or orbitals brings, so the crystal may be unstable against one.", "The hull is built from a list of measured and predicted phases of these elements, in the same method. Most of those were relaxed by a learned potential and then loosely by DFT, which in a few left the potential's cell as it was.", "The energies of the metals with a U, and of O₂, F₂ and Cl₂, each have a shift that is fitted to measured formation enthalpies.", "The states at the Fermi level are averaged over about 0.1 eV.", "A label such as Mg1 counts that element's sites, in the structure's order.", "The formation energy is relative to hcp Mg, hcp Zn, Cr's fitted energy and O₂'s fitted energy.", "Our list of phases has no other structure of this formula, so none was compared.", "The relaxed crystal is itself among the listed phases, one from the Materials Project.", "r²SCAN+U can choose the wrong magnetic order, or give one to a crystal that really has none."], "caution": "Some of these results are doubtful; see the notes after them.", "values": {"formation_energy_eV_per_atom": -2.672, "energy_above_hull_meV_per_atom": 108, "band_gap_eV": 0.0, "states_at_fermi_level_per_eV_per_atom": 0.06, "unenhanced_sommerfeld_coefficient_mJ_per_K2_per_mol_of_atoms": 0.14, "density_g_per_cm3": 4.26, "volume_Å3_per_atom": 9.53, "magnetic_order": "antiferromagnetic", "kind_of_order_is_decided_in_this_method": false, "net_moment_μB_per_formula_unit": 0.0, "dimensions_of_bonding": 3, "is_polar": false, "nearest_neighbours_Å": {"Cr–O": 2.1, "Mg–O": 2.1, "Zn–O": 2.11}, "neighbours": {"Mg1, Mg2 and Mg3": "6 O at 2.10 to 2.13 Å [MgO₆ octahedron]", "Zn": "6 O (2 at 2.11 and 4 at 2.13 Å) [ZnO₆ octahedron]", "Cr": "6 O (2 at 2.10 and 4 at 2.13 Å) [CrO₆ octahedron]", "O1": "4 Mg (2 at 2.11 and 2 at 2.13 Å) and 2 Cr at 2.13 Å", "O2": "4 Mg (2 at 2.10 and 2 at 2.13 Å) and 2 Zn at 2.13 Å", "O3": "6 Mg (2 at 2.11 and 4 at 2.13 Å)", "O4": "1 Cr at 2.10 Å, 1 Zn at 2.11 Å and 4 Mg at 2.13 Å"}, "shortest_distances_of_other_pairs_Å": {"Mg–Mg": 2.99, "Mg–Zn": 2.99, "Mg–Cr": 3.0}, "lowest_mixture_of_other_formulas": [{"formula": "MgO", "space_group": "Fm-3m", "share_of_atoms": 0.75, "formation_energy_eV_per_atom": -3.047, "structure_is_from": "the Materials Project"}, {"formula": "ZnCr2O4", "space_group": "Fd-3m", "share_of_atoms": 0.219, "formation_energy_eV_per_atom": -2.261, "structure_is_from": "the Materials Project"}, {"formula": "Zn", "share_of_atoms": 0.031}], "energy_above_that_mixture_meV_per_atom": 108}, "structure": {"cell": {"a": 4.256, "c": 8.423}, "sites": [["Mg", "1a", 0, 0, 0], ["Mg", "1b", 0, 0, 0.5], ["Mg", "4i", 0, 0.5, 0.2493], ["Zn", "1c", 0.5, 0.5, 0], ["Cr", "1d", 0.5, 0.5, 0.5], ["O", "2e", 0, 0.5, 0.5], ["O", "2f", 0, 0.5, 0], ["O", "2g", 0, 0, 0.2499], ["O", "2h", 0.5, 0.5, 0.2503]], "relaxed_in": "r²SCAN+U (U = 1 eV on Cr)", "before_relaxation": {"source": "a calculated one from the Materials Project", "space_group": "P4/mmm", "cell": {"a": 4.325, "c": 8.524}, "sites": [["Mg", "1a", 0, 0, 0], ["Mg", "1b", 0, 0, 0.5], ["Mg", "4i", 0, 0.5, 0.2501], ["Zn", "1c", 0.5, 0.5, 0], ["Cr", "1d", 0.5, 0.5, 0.5], ["O", "2e", 0, 0.5, 0.5], ["O", "2f", 0, 0.5, 0], ["O", "2g", 0, 0, 0.2492], ["O", "2h", 0.5, 0.5, 0.2544]]}}, "notes_on_the_results": {"notes": ["Through its 6 O, Mg1 shares edges with 8 Mg and 4 Zn, and corners with 6 Mg (Mg–O–Mg 180°). Through its 6 O, Mg2 shares edges with 8 Mg and 4 Cr, and corners with 6 Mg (Mg–O–Mg 180°). Through its 6 O, Mg3 shares edges with 8 Mg, 2 Zn and 2 Cr, and corners with 6 Mg (Mg–O–Mg 180°). Through its 6 O, Zn shares edges with 12 Mg, and corners with 4 Zn (Zn–O–Zn 180°) and 2 Cr. Through its 6 O, Cr shares edges with 12 Mg, and corners with 2 Zn and 4 Cr (Cr–O–Cr 180°).", "The magnetic order is undecided, since the lowest states are too close to rank with confidence.", "The Cr ions lie on a symmetry axis and, by a rough count from the net moment, may have their d level partly filled, and no run started from a Jahn–Teller distortion that alternates from ion to ion. So r²SCAN+U could have missed a gap that needs such a distortion, or an order of the orbitals or charges.", "Occupations of the d shells' natural orbitals, out of 1 for each spin, with U = 1 eV on Cr: Cr, majority 1.00 × 3, 0.71, 0.53 and minority 0.14, 0.13, 0.06 × 3.", "The electrons with a U may settle in several states, and this is the lowest that a search found in this cell.", "Its Fermi level lies about 1.4 eV above a gap of about 0.6 eV, with 2 electrons between them for every 32 atoms.", "The crystal comes out as a metal with its U, which suits insulators: a U favours moments, and an order of charges or orbitals that would open a gap can be missed."]}, "run_times": {"relaxation_and_ground_state": ["The learned potential PET-OMat, first guess at the structure, which DFT may not use (16 atoms): 8 s on 4 vCPUs (Intel Xeon).", "r²SCAN+U single point, 8 runs (spin-polarised): from 10 s (16 atoms, 64 k-points) to 18 s (16 atoms, 256 k-points, light settings) on 4 vCPUs (AMD EPYC), summing to 1.8 min.", "r²SCAN+U single point, 9 runs (spin-polarised): from 11 s (32 atoms, 96 k-points, light settings) to 56 s (32 atoms, 726 k-points) on 16 vCPUs (AMD EPYC), summing to 3.4 min.", "r²SCAN+U search for the lowest filling of the orbitals, 2 runs (spin-polarised, light settings): 10 s (16 atoms, 18 k-points) and 48 s (32 atoms, 16 k-points) on 4 vCPUs.", "r²SCAN+U relaxation (16 atoms, 216 k-points, spin-polarised, 6 steps): 17 s on 16 vCPUs (AMD EPYC).", "r²SCAN+U single point with band energies (32 atoms, 726 k-points, bands at 100 k-points, spin-polarised): 38 s on 16 vCPUs (AMD EPYC).", "Together these used 81 vCPU-minutes."]}}